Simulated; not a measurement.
{"series": "CHCHCCHO* → CHCHCCH* + O*, on the clean faces of conductors", "what_changes": "the face", "about": "These values are gathered from the members' own records, and the series may have further members that aren't given here. A pair of members is compared in the methods that have both. The methods disagree on it if two put it in opposite orders, each by more than any stated margin, and it's otherwise too close to tell if one is within that margin. Signs are counted likewise. A percentage is null where the mean size is within the margin. Agreement between methods doesn't show that they're right.", "quantities": [{"quantity": "the reaction's energy, in eV", "methods_and_checks": ["Plane-wave PAW DFT. rev-vdW-DF2 made the structures and vibrations, from starts that learned potentials proposed, and r²SCAN+rVV10, optB88-vdW and RPBE are single points on those structures. optB88-vdW is close kin to rev-vdW-DF2, so their agreement shows little, and RPBE has no dispersion, so it binds large fragments too weakly. A star marks what is adsorbed. Each fragment is alone in its cell on a clean face, where a film that grows is crowded and rough. Energies are electronic, with no zero-point energy unless they say so. Against 9 binding energies of H, O and small molecules on Ru, Rh and Ir, derived from measurements, the mean absolute error was 0.33 eV (29% of the mean size) in rev-vdW-DF2, 0.49 (43%) in r²SCAN+rVV10, 0.33 (29%) in optB88-vdW and 0.29 (25%) in RPBE. In rev-vdW-DF2, all of them were too strong. RPBE's error is mostly that of NH₃ and two alkanes, which it binds too weakly or not at all. In rev-vdW-DF2, 7 differences between them of over 0.2 eV (0.61 on average) were 25% off, and 100% had the right sign. So rev-vdW-DF2 missed our pass mark (0.2 eV and 25%, with differences under 50% off and 85% right in sign). Trends between faces are barely tested. No measured case had a halogen, a precursor or a large ligand, or was on Mo or a compound."], "members": [{"member": "Cu(111)", "rev-vdW-DF2": 0.9, "r²SCAN+rVV10": 0.67, "optB88-vdW": 0.95, "RPBE": 1.1}, {"member": "Ir(100)", "rev-vdW-DF2": 0.0, "r²SCAN+rVV10": 0.09, "optB88-vdW": 0.01, "RPBE": -0.04}], "agreement": {"margin": 0.05, "all methods but RPBE": {"on_each_member's_sign": {"agree": 1, "disagree": 0, "too_close_to_tell": 1}, "on_each_pair's_order": {"agree": 1, "disagree": 0}}, "all methods": {"on_each_member's_sign": {"agree": 1, "disagree": 0, "too_close_to_tell": 1}, "on_each_pair's_order": {"agree": 1, "disagree": 0}}, "r²SCAN+rVV10 against rev-vdW-DF2": {"on_each_member's_sign": {"agree": 1, "disagree": 0, "too_close_to_tell": 1}, "on_each_pair's_order": {"agree": 1, "disagree": 0}, "mean_difference": -0.07, "mean_absolute_difference_as_percent_of_the_mean_size": 35.6, "mean_absolute_difference_in_changes_between_members_as_percent_of_their_mean_size": 35.6}, "optB88-vdW against rev-vdW-DF2": {"on_each_member's_sign": {"agree": 1, "disagree": 0, "too_close_to_tell": 1}, "on_each_pair's_order": {"agree": 1, "disagree": 0}, "mean_difference": 0.03, "mean_absolute_difference_as_percent_of_the_mean_size": 6.7, "mean_absolute_difference_in_changes_between_members_as_percent_of_their_mean_size": 4.4}, "RPBE against rev-vdW-DF2": {"on_each_member's_sign": {"agree": 1, "disagree": 0, "too_close_to_tell": 1}, "on_each_pair's_order": {"agree": 1, "disagree": 0}, "mean_difference": 0.08, "mean_absolute_difference_as_percent_of_the_mean_size": 26.7, "mean_absolute_difference_in_changes_between_members_as_percent_of_their_mean_size": 26.7}}}, {"quantity": "the barrier, as the rise from the reactants to the highest of them, the top and the products, in eV", "methods_and_checks": ["Plane-wave PAW DFT. rev-vdW-DF2 made the structures and vibrations, from starts that learned potentials proposed, and r²SCAN+rVV10, optB88-vdW and RPBE are single points on those structures. optB88-vdW is close kin to rev-vdW-DF2, so their agreement shows little, and RPBE has no dispersion, so it binds large fragments too weakly. A star marks what is adsorbed. Each fragment is alone in its cell on a clean face, where a film that grows is crowded and rough. Energies are electronic, with no zero-point energy unless they say so. Against 15 barriers of small molecules on Ru, Rh, Ir and NiAl, derived from measurements (three are those of functionals that match molecular beams, one of them RPBE), the mean absolute error was 0.41 eV (46% of the mean size) in rev-vdW-DF2, 0.50 (55%) in r²SCAN+rVV10, 0.35 (39%) in optB88-vdW and 0.16 (18%) in RPBE. On average rev-vdW-DF2 put the 7 from the gas 0.56 eV (77%) too low, the 5 splittings on the surface 0.29 eV (31%) too low and the 3 recombinations 0.28 eV (22%) too high. In rev-vdW-DF2, 29 differences between them of over 0.2 eV (0.87 on average) were 58% off, and 86% had the right sign. So rev-vdW-DF2 missed our pass mark (0.2 eV and 25%, with differences under 50% off and 85% right in sign). RPBE met it. Trends between faces are barely tested. No measured case had a halogen, a precursor or a large ligand, or was on Mo or a silicide."], "members": [{"member": "Cu(111)", "rev-vdW-DF2": 1.95, "r²SCAN+rVV10": 2.0, "optB88-vdW": 1.92, "RPBE": 2.1}, {"member": "Ir(100)", "rev-vdW-DF2": 1.12, "r²SCAN+rVV10": 1.26, "optB88-vdW": 1.09, "RPBE": 1.09}], "agreement": {"margin": 0.05, "all methods but RPBE": {"on_each_member's_sign": {"agree": 2, "disagree": 0}, "on_each_pair's_order": {"agree": 1, "disagree": 0}}, "all methods": {"on_each_member's_sign": {"agree": 2, "disagree": 0}, "on_each_pair's_order": {"agree": 1, "disagree": 0}}, "r²SCAN+rVV10 against rev-vdW-DF2": {"on_each_member's_sign": {"agree": 2, "disagree": 0}, "on_each_pair's_order": {"agree": 1, "disagree": 0}, "mean_difference": 0.095, "mean_absolute_difference_as_percent_of_the_mean_size": 6.2, "mean_absolute_difference_in_changes_between_members_as_percent_of_their_mean_size": 10.8}, "optB88-vdW against rev-vdW-DF2": {"on_each_member's_sign": {"agree": 2, "disagree": 0}, "on_each_pair's_order": {"agree": 1, "disagree": 0}, "mean_difference": -0.03, "mean_absolute_difference_as_percent_of_the_mean_size": 2.0, "mean_absolute_difference_in_changes_between_members_as_percent_of_their_mean_size": 0.0}, "RPBE against rev-vdW-DF2": {"on_each_member's_sign": {"agree": 2, "disagree": 0}, "on_each_pair's_order": {"agree": 1, "disagree": 0}, "mean_difference": 0.06, "mean_absolute_difference_as_percent_of_the_mean_size": 5.9, "mean_absolute_difference_in_changes_between_members_as_percent_of_their_mean_size": 21.7}}}]}